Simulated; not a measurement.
{"formula": "BaSr5Bi4", "space_group": "C2/m", "property": "plasma frequency and Fermi velocity", "method": {"name": "r²SCAN+rVV10", "program": "The DFT code and BoltzTraP2 26.3.1", "known_error": "In our tests on 28 metals, its plasma frequencies missed the measured ones by 13% in the median and were mostly too high, most of all in the magnets Fe and FeSn, at 1.7 and 2.6 times the measured."}, "notes": ["BoltzTraP2 interpolated the bands from 8141 irreducible k-points. The sums over the Fermi surface are at 300 K, without spin–orbit coupling. The plasma frequency is Drude's, unscreened. All electrons are taken to have one mean free path λ, which isn't calculated. Correlations that make electrons heavier are left out."], "caution": "Some of these results are doubtful; see the notes after them.", "structure": {"cell": {"a": 17.646, "b": 5.583, "c": 8.383, "beta": 90.36}, "sites": [["Ba", "2a", 0, 0, 0], ["Sr", "2c", 0, 0, 0.5], ["Sr", "4i", 0.3387, 0, 0.9857], ["Sr", "4i", 0.3403, 0, 0.5191], ["Bi", "4i", 0.1886, 0, 0.2501], ["Bi", "4i", 0.4788, 0, 0.2555]], "relaxed_in": "r²SCAN+rVV10", "starting_structure": "a calculated one from the Alexandria database"}, "values": {"plasma_frequency_eV": 0.33, "rms_fermi_velocity_1e5_m_per_s": 2.76, "resistivity_times_mean_free_path_1e-16_ohm_m2": null, "lowest_plasma_frequency_eV": 0.2, "highest_plasma_frequency_eV": 0.48, "resistivity_times_mean_free_path_along_best_axis_1e-16_ohm_m2": 763, "resistivity_times_mean_free_path_along_worst_axis_1e-16_ohm_m2": null}, "ground_state": {"method": "r²SCAN+rVV10", "program": "dft", "energy_above_hull_meV_per_atom": 67, "magnetic_order": "none"}, "notes_on_the_results": {"notes": ["The plasma frequency is 0.48 eV along c, 0.22 along b and 0.20 along a, with a root mean square of 0.33. On their own k-mesh, these sums have 0.023 states per eV and atom at the Fermi level.", "The resistivity times λ is 763 × 10⁻¹⁶ Ω m² along c, 2300 along b and 3100 along a, with a harmonic mean of 1400. A product of over 999 isn't given as a value, since it is only rough, and the k-mesh's noise can make it far too low.", "In this method it has few carriers, whose number rests on a slight overlap of the bands, so these figures are only rough.", "The remaining notes are on the crystal's structure and ground state.", "The ground state's bands, in r²SCAN+rVV10, touch or overlap only slightly, and that functional can close a real gap."]}, "run_times": {"this_property": ["r²SCAN+rVV10 single point with band energies, 15 runs (10 atoms, 128 k-points): from 13 s (bands at 60 k-points) to 99 s (bands at 2,035 k-points) on 16 vCPUs (AMD EPYC), summing to 12 min.", "BoltzTraP2, band interpolation and Boltzmann transport, 5 runs (10 atoms, 2 bands): from 2 s (60 irreducible k-points) to 42 s (2,822 irreducible k-points) on 4 vCPUs (AMD EPYC), summing to 55 s.", "BoltzTraP2, band interpolation and Boltzmann transport (10 atoms, 2 bands, 8,141 irreducible k-points): 2.9 min on 32 vCPUs (AMD EPYC).", "Together these used 4.8 vCPU-hours."]}}